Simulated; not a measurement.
{"formula": "ScCu", "space_group": "Pm-3m", "property": "relaxed structure and ground state", "method": {"name": "PBE", "program": "dft", "in_general": "The crystal is relaxed with density functional theory in a plane-wave PAW code, using PBE, a GGA functional, with spin. DFT starts from a learned potential's guess (PET-MAD or PET-OMat) where that lies near the starting structure, and from the starting structure too where the guess goes far. A few collinear magnetic orders are tried wherever a moment survives, and the relaxation keeps the starting symmetry unless such an order lowers it. All this is at 0 K, for perfectly ordered crystals, without zero-point energy, spin–orbit coupling, a Hubbard U or long-range dispersion forces."}, "structure": {"cell": {"a": 3.259}, "sites": [["Sc", "1a", 0, 0, 0], ["Cu", "1b", 0.5, 0.5, 0.5]], "relaxed_in": "PBE", "starting_structure": "a measured one from the Crystallography Open Database", "before_relaxation": {"space_group": "Pm-3m", "cell": {"a": 3.256}, "sites": [["Sc", "1a", 0, 0, 0], ["Cu", "1b", 0.5, 0.5, 0.5]]}}, "values": {"volume_Å3_per_atom": 17.3, "density_g_per_cm3": 5.21, "formation_energy_eV_per_atom": -0.284, "band_gap_eV": 0.0, "magnetic_order": "none"}, "measured": ["Measured at an unlisted temperature: a = 3.256 Å (Transactions of the Metallurgical Society of AIME 224, 1082, 1962; COD 1523972). The relaxed volume is 0.3% larger."], "notes_on_the_results": {"notes": ["Relaxed ScCu: space group Pm-3m, 2 atoms in the primitive cell, 17.30 Å³ per atom, 5.21 g/cm³", "Neighbours: Sc has 8 Cu at 2.82 Å and 6 Sc at 3.26 Å. Cu has 8 Sc at 2.82 Å and 6 Cu at 3.26 Å.", "Formation energy: −0.284 eV per atom, from hcp Sc (space group P6_3/mmc) and fcc Cu (space group Fm-3m).", "Magnetism: no moments. No lower state came from starting with parallel or opposed spins.", "Band gap (PBE): none, so it is a metal. The density of states at the Fermi level, averaged over about 0.1 eV, is 0.66 per eV per atom."]}, "run_times": {"this_calculation": ["PBE single point, 9 runs: from 3 s (2 atoms, 1,458 k-points, light settings) to 9 s (4 atoms, 1,024 k-points, spin-polarised, light settings) on 4 vCPUs (Intel Xeon), summing to 47 s.", "PBE relaxation, 2 runs (2 atoms, 4 steps): 6 s (2,916 k-points) and 9 s (6,912 k-points) on 4 vCPUs (Intel Xeon).", "PBE single point with band energies (2 atoms, 1,372 k-points, bands at 204 k-points): 5 s on 4 vCPUs (Intel Xeon).", "Together these used 4.5 vCPU-minutes."]}}